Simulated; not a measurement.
{"material": "amorphous Sn₅₉Al₂₅Ga₁₆ oxide", "family": "amorphous oxide semiconductors", "design": {"base": "Sn", "second": "Ga", "second_percent": 16, "third": "Al", "third_percent": 25, "fourth": null, "fourth_percent": 0}, "nominal_atomic_percent": {"Al": 8.94, "Ga": 5.72, "O": 64.22, "Sn": 21.11}, "method": "One cell of this glass, which learned potentials quenched from the melt and DFT then relaxed. One cell's values scatter about the glass's. Springs kept the hot anions from pairing. So fast a quench leaves more disorder than a real glass has, and the composition may really crystallise or unmix. VASP then calculated the cells in r²SCAN+rVV10 at one k-point, without spin. A cell counts as relaxed if no force is over 0.15 eV/Å. A learned potential proposes how the ions follow a strain or a field, and directions in which it slides are pinned. That can leave one cell's modulus a fifth too high. The moduli are Voigt's averages, an upper bound. Neighbours are counted within 1.32 times the cation's usual distance to its three nearest anions, and their means are over the cations. The mean bond length averages each kind of bond's median. The formation energy is from the elements' crystals and molecules, whose runs had their own cutoff and k-meshes, with no correction. The electrons' responses are plain r²SCAN's. ε∞ is from our DFT code, by perturbation theory on a 3×3×3 mesh, with the cells as VASP had relaxed them. The ions' part of κ is VASP's, with Born charges from a finite field at one k-point. The spectrum is VASP's, of independent electrons on a 3×3×3 mesh, with the empty bands raised by HSE06's shift. Tauc's line is fitted where α is 30,000 to 200,000 per cm, and no gap is given where it ends well below the cells' lowest transitions. The index is at 633 nm, from our DFT code's ε∞, with that spectrum's dispersion.", "check_against_measurements": {"summary": "Against measurements on dense films and bulk glasses of oxides and oxynitrides, this method's mean error, and its root-mean-square error in a change, were: density 1% low and 5% (45 cases); Young's modulus 18% low and 21% (29 cases); index 1% high and 3% (34 cases); dielectric constant κ 3% low and 37% (76 cases); Tauc gap 13% low and 23% (31 cases, and 1 with no value). Over amorphous materials of all sorts, they were 1% high and 2% for 50 bond lengths, and 1% high and 13% for 53 coordination numbers. No formation energy or thermal conductivity was compared. Those cases had ε∞ from VASP's finite field at one k-point, so the index and κ with our DFT code's ε∞ haven't been compared with measurements.", "properties": {"density": {"bar": "met", "least_change_taken_as_resolved": "12%"}, "Young's modulus": {"bar": "missed, with an error in a change of 21% (23% among films), against a bar of 11% and 64% for predicting no change", "least_change_taken_as_resolved": "26%"}, "refractive index": {"bar": "missed, with an error in a change of 4.1% among films, against a bar of 3.5% and 19% for predicting no change", "least_change_taken_as_resolved": "7%"}, "dielectric constant κ": {"bar": "missed, with an error in a change of 37% (45% among films), against a bar of 15% and 90% for predicting no change", "least_change_taken_as_resolved": "57%"}, "mean bond length": {"bar": "missed, with an error in a change of 2.7% among films, against a bar of 2% and 22% for predicting no change", "least_change_taken_as_resolved": "4%"}, "mean coordination number": {"bar": "missed, with an error in a change of 13% (15% among films), against a bar of 10% and 69% for predicting no change", "least_change_taken_as_resolved": "17%"}}}, "atoms_in_the_cell": {"Al": 10, "Ga": 6, "O": 66, "Sn": 21}, "density_g_per_cm3": 5.8, "youngs_modulus_gpa": 151.266, "mean_coordination": 5.432, "mean_bond_length_angstrom": 1.983, "formation_energy_ev_per_atom": -2.135, "static_dielectric_constant": 13.028, "refractive_index": 2.016, "bulk_modulus_gpa": 130.953, "shear_modulus_gpa": 57.847, "electronic_dielectric_constant": 3.915, "hse06_gap_between_levels_at_gamma_ev": 2.584, "failures": [], "structure_from_the_learned_potential": {"cubic_cell_side_angstrom": 10.673, "positions_angstrom": {"Al": [[4.753, 6.731, 6.171], [3.982, 10.385, 1.535], [3.295, 5.086, 4.454], [0.75, 3.351, 4.141], [8.847, 10.369, 1.806], [9.83, 4.727, 6.898], [9.132, 9.203, 5.904], [0.713, 3.518, 9.699], [6.033, 9.333, 0.049], [9.378, 5.13, 10.016]], "Ga": [[8.393, 7.536, 0.862], [3.629, 8.292, 8.243], [5.789, 4.212, 3.684], [8.768, 1.946, 9.936], [3.843, 1.861, 3.95], [2.268, 5.501, 7.332]], "O": [[2.657, 0.753, 0.915], [3.249, 1.484, 8.995], [2.522, 10.213, 5.249], [2.81, 6.758, 5.384], [5.056, 5.591, 4.857], [10.657, 8.305, 6.199], [6.846, 3.806, 6.672], [1.646, 9.077, 0.03], [4.228, 1.778, 5.793], [4.349, 8.484, 6.456], [10.241, 2.783, 2.926], [1.33, 1.418, 6.956], [0.426, 5.359, 9.856], [0.982, 6.92, 1.325], [3.99, 3.681, 3.502], [8.046, 8.548, 4.674], [0.571, 5.754, 6.695], [7.065, 2.659, 9.765], [5.153, 8.378, 3.859], [8.917, 1.022, 8.339], [7.613, 4.595, 3.774], [7.514, 2.774, 1.725], [8.257, 0.515, 3.297], [1.584, 3.642, 0.896], [10.457, 3.393, 8.015], [9.813, 7.789, 9.879], [8.165, 9.191, 7.427], [4.12, 5.957, 7.681], [6.33, 10.52, 5.537], [8.839, 0.274, 0.105], [4.715, 0.431, 3.039], [9.516, 8.677, 1.799], [5.151, 0.212, 0.144], [7.032, 9.739, 1.697], [2.694, 9.853, 8.092], [2.107, 7.232, 8.315], [10.1, 0.027, 5.852], [0.665, 1.714, 10.221], [5.627, 5.131, 1.923], [2.831, 9.358, 2.456], [6.128, 5.366, 9.511], [9.963, 6.304, 3.626], [2.711, 4.171, 5.993], [4.782, 3.334, 0.129], [10.359, 3.509, 5.519], [8.287, 1.95, 5.613], [1.565, 4.915, 3.712], [6.219, 2.428, 4.191], [0.278, 9.996, 8.555], [8.828, 5.284, 8.392], [8.598, 5.836, 6.063], [4.751, 3.234, 8.087], [1.943, 2.067, 3.59], [2.281, 4.037, 8.654], [7.526, 8.582, 10.176], [5.248, 8.835, 8.974], [0.056, 0.107, 2.05], [4.778, 8.536, 1.0], [8.254, 5.707, 0.519], [9.629, 3.453, 10.48], [6.37, 7.15, 6.815], [7.239, 7.21, 2.473], [3.165, 5.963, 10.661], [6.005, 0.707, 7.89], [1.212, 8.226, 3.851], [3.445, 6.374, 2.893]], "Sn": [[6.299, 1.948, 6.21], [5.232, 7.068, 2.244], [1.056, 7.25, 9.978], [9.087, 9.633, 9.202], [8.129, 6.502, 4.21], [6.14, 9.351, 7.202], [4.178, 4.724, 9.428], [0.598, 6.748, 4.983], [1.194, 10.002, 6.67], [0.893, 8.907, 1.985], [8.267, 2.565, 3.576], [3.008, 2.531, 7.223], [1.064, 1.813, 1.696], [3.176, 8.653, 4.322], [6.739, 4.141, 0.542], [7.049, 5.47, 7.621], [9.946, 1.838, 6.789], [1.864, 0.188, 9.69], [6.536, 10.037, 3.612], [2.185, 5.357, 1.683], [5.22, 1.755, 9.519]]}}, "structure_relaxed_by_dft": {"cubic_cell_side_angstrom": 10.665, "positions_angstrom": {"Al": [[4.728, 6.726, 6.151], [3.979, 10.385, 1.532], [3.289, 5.071, 4.454], [0.742, 3.348, 4.139], [8.842, 10.364, 1.8], [9.802, 4.725, 6.899], [9.131, 9.192, 5.891], [0.711, 3.519, 9.692], [6.021, 9.32, 0.034], [9.381, 5.152, 10.015]], "Ga": [[8.381, 7.537, 0.872], [3.629, 8.269, 8.233], [5.776, 4.209, 3.646], [8.78, 1.946, 9.922], [3.85, 1.854, 3.952], [2.257, 5.501, 7.323]], "O": [[2.652, 0.759, 0.914], [3.249, 1.485, 8.987], [2.515, 10.225, 5.239], [2.83, 6.74, 5.393], [5.064, 5.561, 4.865], [10.656, 8.292, 6.188], [6.978, 3.75, 6.773], [1.647, 9.08, 0.038], [4.23, 1.774, 5.802], [4.34, 8.486, 6.439], [10.228, 2.792, 2.914], [1.323, 1.422, 6.956], [0.438, 5.359, 9.848], [0.99, 6.915, 1.336], [3.964, 3.68, 3.472], [8.033, 8.556, 4.659], [0.56, 5.736, 6.677], [7.064, 2.646, 9.769], [5.151, 8.357, 3.858], [8.908, 1.007, 8.326], [7.61, 4.588, 3.777], [7.473, 2.772, 1.741], [8.247, 0.521, 3.278], [1.586, 3.639, 0.89], [10.422, 3.391, 8.014], [9.816, 7.783, 9.885], [8.162, 9.179, 7.41], [4.118, 5.969, 7.683], [6.306, 10.515, 5.529], [8.847, 0.269, 0.103], [4.722, 0.423, 3.036], [9.513, 8.676, 1.81], [5.139, 0.206, 0.138], [7.027, 9.716, 1.688], [2.701, 9.844, 8.088], [2.085, 7.229, 8.3], [10.098, 0.022, 5.844], [0.658, 1.719, 10.204], [5.617, 5.132, 1.901], [2.84, 9.352, 2.458], [6.124, 5.373, 9.505], [9.938, 6.316, 3.608], [2.711, 4.162, 5.984], [4.773, 3.334, 0.125], [10.336, 3.499, 5.515], [8.277, 1.91, 5.592], [1.548, 4.919, 3.723], [6.192, 2.436, 4.205], [0.284, 9.988, 8.554], [8.831, 5.331, 8.393], [8.588, 5.846, 6.055], [4.756, 3.239, 8.066], [1.935, 2.068, 3.596], [2.276, 4.035, 8.647], [7.521, 8.58, 10.156], [5.252, 8.816, 8.962], [0.059, 0.11, 2.052], [4.764, 8.521, 0.982], [8.246, 5.702, 0.527], [9.619, 3.469, 10.48], [6.352, 7.15, 6.793], [7.223, 7.199, 2.475], [3.169, 5.965, 10.66], [6.006, 0.698, 7.894], [1.23, 8.205, 3.851], [3.444, 6.355, 2.904]], "Sn": [[6.301, 1.951, 6.221], [5.216, 7.066, 2.232], [1.071, 7.248, 9.985], [9.084, 9.618, 9.188], [8.107, 6.498, 4.205], [6.135, 9.346, 7.187], [4.177, 4.727, 9.419], [0.59, 6.731, 4.969], [1.196, 9.998, 6.67], [0.898, 8.902, 1.995], [8.257, 2.567, 3.578], [3.002, 2.531, 7.219], [1.061, 1.816, 1.697], [3.184, 8.66, 4.328], [6.74, 4.139, 0.533], [7.046, 5.486, 7.62], [9.927, 1.834, 6.776], [1.867, 0.19, 9.681], [6.546, 10.016, 3.612], [2.188, 5.347, 1.688], [5.219, 1.756, 9.511]]}}, "run_times": ["melt and quench on the learned potential PET-MAD-S 1.6, 6 runs (98 to 103 atoms): 4,586 to 11,640 s each on 4 vCPUs (AMD EPYC, Intel Xeon).", "r²SCAN response to a field in our DFT code, 4 runs (98 to 103 atoms): 24 to 26 s each on one H100."]}